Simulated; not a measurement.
{"formula": "La2MgAu3Ga4", "space_group": "P-4m2", "property": "Mössbauer parameters", "of": {"nucleus": "197Au"}, "method": {"name": "r²SCAN", "program": "dft", "known_error": "Those of linear gold(I) were 11 to 38% too small, and those of square-planar gold(III) up to 1.9 mm/s off, most of all where the measured one is near zero."}, "notes": ["Spin–orbit coupling is left out, which can move the gradients at and beside Au. In our tests it moved some heavy elements' by next to nothing, and Bi's in Bi₂Se₃ by over half.", "The line was fitted to shifts from −1.47 to +2.45 mm/s, so one outside that range may be further off."], "values": {"sites": {"Au1": {"isomer_shift_mm_per_s": null, "quadrupole_splitting_mm_per_s": -0.73, "Vzz_1e21_V_per_m2": -6.89, "asymmetry": 0, "Vzz_axis": "along c"}, "Au2": {"isomer_shift_mm_per_s": null, "quadrupole_splitting_mm_per_s": -0.18, "Vzz_1e21_V_per_m2": -1.52, "asymmetry": 0.76, "Vzz_axis": "at right angles to c"}}}, "structure": {"cell": {"a": 4.378, "c": 11.014}, "sites": [["La", "2g", 0, 0.5, 0.2568], ["Mg", "1a", 0, 0, 0], ["Au", "1b", 0.5, 0.5, 0], ["Au", "2g", 0, 0.5, 0.6278], ["Ga", "1c", 0.5, 0.5, 0.5], ["Ga", "1d", 0, 0, 0.5], ["Ga", "2g", 0, 0.5, 0.8579]], "relaxed_in": "r²SCAN", "starting_structure": "a calculated one from the Alexandria database"}, "ground_state": {"method": "r²SCAN", "program": "dft", "energy_above_hull_meV_per_atom": 35, "magnetic_order": "none"}, "notes_on_the_results": {"notes": ["The parameters are for atoms at rest. Velocities are for the γ ray of 77.3 keV. The splitting has the sign of eQVzz, for the ground level's tabulated quadrupole moment Q of +547 mb (Stone, IAEA, INDC(NDS)-0833, 2021). A site's number counts its element's sites in the structure's order.", "At Au1 the isomer shift comes out as +3.18 mm/s.", "At Au2 the isomer shift comes out as +4.59 mm/s.", "By Löwdin's projections in the DFT code, Au1's d orbitals hold 9.61 electrons, and dxy + dx²−y² − (dxz + dyz)/2 − dz² is +0.03, with z along the axis of Vzz; Au2's d orbitals hold 9.51 electrons, and dxy + dx²−y² − (dxz + dyz)/2 − dz² is +0.01, with z along the axis of Vzz. These counts move charge from anions to cations, so they compare only between sites with like neighbours, and to about 0.03 electron. A positive imbalance makes Vzz more positive, but uneven p orbitals, which aren't counted, often outweigh it.", "The isomer shift is against a source in Pt, from the density at the nucleus by a straight line that is fitted to the measured shifts of 12 sites. It misses those by nearly a fifth of their range, so the shift isn't given as a value."]}, "run_times": {"this_property": ["r²SCAN single point with electric field gradients (10 atoms, 1,960 k-points): 3.7 min on 4 vCPUs (Intel Xeon).", "r²SCAN single point with electric field gradients on a coarser k-mesh as a check (10 atoms, 864 k-points): 2.2 min on 4 vCPUs (Intel Xeon).", "r²SCAN single point (10 atoms, 384 k-points): 45 s on 4 vCPUs (AMD EPYC).", "Together these used 26 vCPU-minutes."]}}